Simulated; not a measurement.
{"formula": "ZrCo2Zn", "space_group": "Fm-3m", "property": "magnetic ordering temperature, exchange couplings and magnons", "method": {"name": "r²SCAN linear response, with a classical Monte Carlo", "program": "The DFT code and UppASD 6.0.2"}, "notes": ["The spins are turned slightly, with all the electrons free to relax, and the energy is mapped on E = −Σ J e·e over pairs of unit vectors, so a positive J favours parallel spins.", "The Curie–Weiss temperature is much rougher than an ordering temperature, and can have the wrong sign where couplings compete.", "A coupling's neighbours are the number of such pairs that an atom of its first site has, on average.", "The remaining notes are on the crystal's structure and ground state.", "r²SCAN puts the magnetic metals Cr, Fe and Co too low in energy beside many of their compounds, so one that has been made can seem unstable, most of all where that element is among its competing phases.", "r²SCAN can give a metal moments that are too large, or that the real one lacks, and can choose the wrong order."], "caution": "Some of these results are doubtful; see the notes after them.", "values": {"neel_temperature_K": 530, "mean_field_temperature_K": 673, "curie_weiss_temperature_K": -600, "model_keeps_the_order": true, "magnon_bandwidth_meV": 590, "fastest_magnon_speed_km_per_s": 180, "mean_spins_with_what_they_induce_μB": {"Co": 0.92}, "chief_couplings": [{"pair": "Co–Co", "distance_Å": 3.03, "neighbours": 4, "spins": "parallel", "J_meV": 10.1}, {"pair": "Co–Co", "distance_Å": 3.03, "neighbours": 2, "spins": "opposed", "J_meV": -5.6}, {"pair": "Co–Co", "distance_Å": 4.29, "neighbours": 12, "spins": "67% opposed", "J_meV": -10.0}, {"pair": "Co–Co", "distance_Å": 5.25, "neighbours": 8, "spins": "opposed", "J_meV": -12.3}, {"pair": "Co–Co", "distance_Å": 6.06, "neighbours": 4, "spins": "parallel", "J_meV": 7.6}, {"pair": "Co–Co", "distance_Å": 6.06, "neighbours": 2, "spins": "parallel", "J_meV": -2.8}, {"pair": "Co–Co", "distance_Å": 6.78, "neighbours": 8, "spins": "parallel", "J_meV": 0.47}, {"pair": "Co–Co", "distance_Å": 6.78, "neighbours": 8, "spins": "parallel", "J_meV": -0.42}, {"pair": "Co–Co", "distance_Å": 6.78, "neighbours": 8, "spins": "opposed", "J_meV": 0.27}, {"pair": "Co–Co", "distance_Å": 7.42, "neighbours": 16, "spins": "opposed", "J_meV": 0.8}, {"pair": "Co–Co", "distance_Å": 7.42, "neighbours": 8, "spins": "parallel", "J_meV": 0.1}, {"pair": "Co–Co", "distance_Å": 9.09, "neighbours": 2, "spins": "opposed", "J_meV": -1.7}, {"pair": "Co–Co", "distance_Å": 9.09, "neighbours": 28, "spins": "29% opposed", "J_meV": 0.0}]}, "structure": {"cell": {"a": 6.062}, "sites": [["Zr", "4a", 0, 0, 0], ["Co", "8c", 0.25, 0.25, 0.25], ["Zn", "4b", 0.5, 0.5, 0.5]], "relaxed_in": "r²SCAN", "starting_structure": "a calculated one from the Materials Project"}, "ground_state": {"method": "r²SCAN", "program": "dft", "energy_above_hull_meV_per_atom": 34, "magnetic_order": "antiferromagnetic"}, "notes_on_the_results": {"notes": ["In this calculation it is a metal.", "All of one atom's couplings add up to: Co +220 meV. In such a sum each counts as positive where it favours this order. The model fades them out between 12 and 24 Å, and each sum is of the faded ones, though the chief couplings are given whole. Pairs that the crystal's symmetry relates have different couplings in this order, which no Heisenberg model on a rigid lattice would give. One cause may be that the order strains the cell, so that the pairs' lengths differ from those listed by up to 0.13 Å. The couplings are therefore averaged for all but the magnons, and then add up to: Co +174 meV. In the model, parallel spins lie 165 meV per spin above this order, with the structure held.", "In the model this order is stable against every small turn, so no spiral, canting or other order lies lower.", "Moments this small change their size as they turn, which the model leaves out, so the temperatures may be wrong by a factor of two or more.", "The magnons are from linear spin-wave theory without anisotropy. The higher magnons would be broadened by the electrons' spin flips. The model holds these small moments at a fixed size, so its magnons may be far off.", "The response is on a k-mesh of 864 points, with a smearing of 0.1 eV.", "A metal's distant couplings converge slowly. In our test on 142 metals of up to 16 atoms, by the force theorem, a k-mesh 1.5 times as fine, with the couplings faded out by 36 Å, changed the mean-field temperature by a median 1%. It changed those stiffnesses and magnon speeds that we would give as values by a median 3%, and one in ten by over 14%, and it reversed the order's stability against small turns in 9 of the metals.", "The remaining notes are on the crystal's structure and ground state.", "In its magnetic order, a distortion strains the crystal by up to 2.2%, which is averaged out in the structure that is given."]}, "run_times": {"this_property": ["r²SCAN single point (8 atoms, 150 k-points, spin-polarised, light settings): 11 s on 4 vCPUs (AMD EPYC).", "r²SCAN single point with exchange couplings (8 atoms, 864 k-points, spin-polarised): 13 min on 8 vCPUs (Intel Xeon).", "UppASD, classical Heisenberg Monte Carlo temperature scan with the model's ground state and spin waves (4 spins and 4,128 couplings per cell, supercells of some thousands of spins): 5.6 min on 4 vCPUs (AMD EPYC).", "Together these used 2.2 vCPU-hours."]}}